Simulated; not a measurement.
{"material": "Ir(111) on Ni₂B(112) (CuAl₂ structure)", "family": "metal films on borides", "design": {"metal": "Ir(111)", "substrate": "Ni2B(112)"}, "interface": "Ir(111) on Ni₂B(112) (CuAl₂ structure)", "metal_structure": "fcc", "model": "A clean film on a clean face, at 0 K. It is strained to a common cell with at least six of its atoms to a layer, and never to a smaller one or a multiple of that, even where the two lattices match, so it usually meets the face at many different sites. The work of adhesion is the work to part them, or twice the metal's surface energy if that is less. The contact angle follows from it by the Young–Dupré equation.", "method": "r²SCAN+rVV10 with PAW at 450 eV, in the DFT code. The learned potential PET-MAD searched for the face's reconstruction and the film's placing, and DFT relaxed the lowest that it found, with the ceramic's lower half held and the film's outer layers rigid. There is no dipole correction. Each material's crystal and surface energy, and an insulator's band edges, were calculated once beforehand, and aren't among this design's timed runs.", "check_against_measurements": {"summary": "The work of adhesion was compared with published wetting, mostly read at second hand (Samsonov 1973, Passerone 2006 and 2007, and others). Nearly all is of liquid drops, whose works were divided by 0.78, the median ratio of the liquids' measured tensions to the calculated surface energies. On 18 pairs, changes were 1.21 J/m² off, against 1.36 for predicting none. All 18 were calculated to wet fully, though 13 were measured at over 90°, perhaps on oxidised faces. Each value is then twice the metal's surface energy, whatever the substrate. With one disputed pair, Cu on TiB₂, the method is no better than predicting no change. The height is unchecked. Those pairs are all on TiB₂, ZrB₂ and HfB₂, so the other borides are unchecked, as are films of Sb, Bi and compounds.", "properties": {"work of adhesion": {"bar": "missed, with an error in a change of 1.21 J/m² where at most 0.45 was allowed, and 55% of signs right where 80% were needed", "least_change_taken_as_resolved": "1.3 J/m²"}}}, "work_of_adhesion_J_per_m2": 4.54, "work_to_part_J_per_m2": 4.54, "work_to_part_before_sides_relax_J_per_m2": 5.2, "work_to_part_by_PET_MAD_J_per_m2": 3.78, "given_back_as_sides_relax_J_per_m2": {"film": 0.34, "ceramic": 0.31}, "contact_angle_degrees": 56, "metal_surface_energy_J_per_m2": 2.91, "ceramic_surface_energy_mean_of_both_faces_J_per_m2": 2.88, "first_layer_above_highest_ceramic_atom_angstrom": 1.8, "first_layer_to_nearest_ceramic_atom": {"Ir–Ni": {"least_angstrom": 2.36, "mean_angstrom": 2.51, "film_atoms": 9, "film_atoms_near_the_least": 9, "near_means_within_angstrom": 0.35}, "Ir–B": {"least_angstrom": 2.13, "mean_angstrom": 2.57, "film_atoms": 9, "film_atoms_near_the_least": 5, "near_means_within_angstrom": 0.35}}, "in_the_top_angstrom_of_a_cell_of_the_bare_face": "3 Ni and 2 B", "area_angstrom2": 56.5, "film_principal_strains": [-0.001, -0.0124], "angle_as_laid_between_film_shortest_in_plane_bond_and_face_shortest_repeat_degrees": 0.0, "k_mesh": [4, 4, 1], "crystals": ["Ni₂B is indexed in I4/mcm, with a = 4.919 Å, c = 4.199 Å, as DFT relaxed it. It started from the Crystallography Open Database's entry 1511265, which PET-MAD relaxed first."], "structure_relaxed_by_PET_MAD": {"cell_angstrom": [[-6.957, 4.063, 0.0], [-6.957, -4.063, 0.0], [0.0, 0.0, 27.534]], "elements": ["Ni", "Ni", "Ni", "Ni", "B", "B", "Ni", "Ni", "B", "B", "Ni", "Ni", "Ni", "Ni", "Ni", "Ni", "Ni", "Ni", "B", "B", "B", "B", "Ni", "Ni", "Ni", "Ni", "Ni", "Ni", "Ni", "Ni", "B", "B", "B", "B", "Ni", "Ni", "Ni", "Ni", "Ni", "Ni", "Ni", "Ni", "B", "B", "B", "B", "Ni", "Ni", "Ni", "Ni", "Ni", "Ni", "B", "B", "Ni", "Ni", "B", "B", "Ni", "Ni", "Ir", "Ir", "Ir", "Ir", "Ir", "Ir", "Ir", "Ir", "Ir", "Ir", "Ir", "Ir", "Ir", "Ir", "Ir", "Ir", "Ir", "Ir", "Ir", "Ir", "Ir", "Ir", "Ir", "Ir", "Ir", "Ir", "Ir", "Ir", "Ir", "Ir", "Ir", "Ir", "Ir", "Ir", "Ir", "Ir"], "positions_angstrom": [[-1.74, 0.686, 5.5], [-8.696, 0.686, 5.5], [-10.957, -0.437, 6.013], [-4.0, -0.437, 6.013], [-3.392, 1.641, 6.047], [-10.349, 1.641, 6.047], [-6.436, 3.626, 6.013], [-6.436, -0.437, 6.013], [-7.044, -2.422, 6.047], [-7.044, 1.641, 6.047], [-8.696, -1.335, 6.594], [-8.696, 2.728, 6.594], [-5.218, 1.639, 6.922], [-5.218, -2.424, 6.922], [-7.523, -3.39, 7.808], [-7.523, 0.673, 7.808], [-2.913, 0.673, 7.808], [-9.87, 0.673, 7.808], [-6.936, -1.365, 7.744], [-6.936, 2.698, 7.744], [-10.457, -1.364, 7.745], [-3.5, -1.364, 7.745], [-12.174, -0.339, 8.351], [-5.218, -0.339, 8.351], [-8.696, -1.292, 8.962], [-8.696, 2.77, 8.962], [-4.044, 1.766, 9.569], [-4.044, -2.297, 9.569], [-6.39, 1.766, 9.569], [-6.39, -2.297, 9.569], [-10.435, -0.265, 9.569], [-3.478, -0.265, 9.569], [-6.956, -0.265, 9.569], [-6.956, 3.798, 9.569], [-1.748, 0.762, 10.162], [-8.685, 0.762, 10.164], [-12.171, -0.183, 10.795], [-5.216, -0.151, 10.798], [-7.447, -1.21, 11.381], [-7.534, 2.869, 11.351], [-9.857, -1.19, 11.349], [-2.987, -1.209, 11.382], [-6.922, -3.244, 11.381], [-6.943, 0.872, 11.42], [-3.493, 0.877, 11.426], [-10.472, 0.824, 11.39], [-5.218, 1.934, 12.166], [-5.218, -2.198, 12.168], [-1.708, 0.872, 12.497], [-8.726, 0.872, 12.502], [-10.945, -0.149, 13.231], [-4.023, 0.028, 13.212], [-3.388, 1.945, 13.222], [-10.535, 1.972, 13.362], [-13.404, -0.138, 13.224], [-6.412, 0.029, 13.212], [-6.855, -2.085, 13.383], [-7.046, 1.951, 13.228], [-8.585, -1.132, 13.528], [-8.807, 2.934, 13.531], [-12.176, -0.238, 15.441], [-9.819, 1.13, 15.203], [-14.397, -1.603, 15.423], [-9.966, -1.611, 15.414], [-7.515, -0.221, 15.495], [-12.186, -2.997, 15.327], [-14.545, 1.118, 15.211], [-12.181, 2.407, 14.888], [-16.841, -0.213, 15.493], [-13.745, -0.203, 17.627], [-11.426, 1.15, 17.58], [-16.068, -1.594, 17.614], [-11.431, -1.574, 17.637], [-9.109, -0.224, 17.637], [-13.738, -2.93, 17.648], [-16.068, 1.142, 17.614], [-13.739, 2.472, 17.605], [-18.396, -0.242, 17.634], [-15.299, -0.226, 19.82], [-12.98, 1.129, 19.82], [-10.661, 2.483, 19.82], [-12.98, -1.58, 19.82], [-10.661, -0.226, 19.82], [-8.342, 1.129, 19.82], [-10.661, -2.934, 19.82], [-8.342, -1.58, 19.82], [-6.024, -0.226, 19.82], [-12.207, -0.226, 22.034], [-9.888, 1.129, 22.034], [-14.526, -1.58, 22.034], [-9.888, -1.58, 22.034], [-7.57, -0.226, 22.034], [-12.207, -2.934, 22.034], [-14.526, 1.129, 22.034], [-12.207, 2.483, 22.034], [-16.845, -0.226, 22.034]]}, "structure_relaxed_by_DFT": {"cell_angstrom": [[-6.957, 4.063, 0.0], [-6.957, -4.063, 0.0], [0.0, 0.0, 27.534]], "elements": ["Ni", "Ni", "Ni", "Ni", "B", "B", "Ni", "Ni", "B", "B", "Ni", "Ni", "Ni", "Ni", "Ni", "Ni", "Ni", "Ni", "B", "B", "B", "B", "Ni", "Ni", "Ni", "Ni", "Ni", "Ni", "Ni", "Ni", "B", "B", "B", "B", "Ni", "Ni", "Ni", "Ni", "Ni", "Ni", "Ni", "Ni", "B", "B", "B", "B", "Ni", "Ni", "Ni", "Ni", "Ni", "Ni", "B", "B", "Ni", "Ni", "B", "B", "Ni", "Ni", "Ir", "Ir", "Ir", "Ir", "Ir", "Ir", "Ir", "Ir", "Ir", "Ir", "Ir", "Ir", "Ir", "Ir", "Ir", "Ir", "Ir", "Ir", "Ir", "Ir", "Ir", "Ir", "Ir", "Ir", "Ir", "Ir", "Ir", "Ir", "Ir", "Ir", "Ir", "Ir", "Ir", "Ir", "Ir", "Ir"], "positions_angstrom": [[-1.74, 0.686, 5.5], [-8.696, 0.686, 5.5], [-10.957, -0.437, 6.013], [-4.0, -0.437, 6.013], [-3.392, 1.641, 6.047], [-10.349, 1.641, 6.047], [-6.436, 3.626, 6.013], [-6.436, -0.437, 6.013], [-7.044, -2.422, 6.047], [-7.044, 1.641, 6.047], [-8.696, -1.335, 6.594], [-8.696, 2.728, 6.594], [-5.218, 1.639, 6.922], [-5.218, -2.424, 6.922], [-7.523, -3.39, 7.808], [-7.523, 0.673, 7.808], [-2.913, 0.673, 7.808], [-9.87, 0.673, 7.808], [-6.936, -1.365, 7.744], [-6.936, 2.698, 7.744], [-10.457, -1.364, 7.745], [-3.5, -1.364, 7.745], [-12.174, -0.339, 8.351], [-5.218, -0.339, 8.351], [-8.696, -1.292, 8.962], [-8.696, 2.77, 8.962], [-4.044, 1.766, 9.569], [-4.044, -2.297, 9.569], [-6.39, 1.766, 9.569], [-6.39, -2.297, 9.569], [-10.435, -0.265, 9.569], [-3.478, -0.265, 9.569], [-6.956, -0.265, 9.569], [-6.956, 3.798, 9.569], [-1.748, 0.759, 10.152], [-8.689, 0.759, 10.159], [-12.172, -0.206, 10.776], [-5.218, -0.174, 10.79], [-7.454, -1.231, 11.359], [-7.541, 2.849, 11.333], [-9.852, -1.213, 11.334], [-2.979, -1.232, 11.359], [-6.933, -3.264, 11.346], [-6.949, 0.847, 11.38], [-3.488, 0.847, 11.38], [-10.457, 0.8, 11.356], [-5.22, 1.93, 12.143], [-5.218, -2.224, 12.144], [-1.717, 0.84, 12.478], [-8.718, 0.842, 12.493], [-10.937, -0.16, 13.198], [-4.031, -0.001, 13.16], [-3.405, 1.92, 13.196], [-10.564, 1.954, 13.343], [-13.415, -0.146, 13.182], [-6.412, 0.003, 13.169], [-6.825, -2.099, 13.355], [-7.03, 1.931, 13.199], [-8.57, -1.184, 13.465], [-8.826, 2.893, 13.468], [-12.186, -0.228, 15.372], [-9.859, 1.136, 15.183], [-14.414, -1.594, 15.348], [-9.96, -1.595, 15.343], [-7.55, -0.2, 15.406], [-12.196, -2.979, 15.26], [-14.522, 1.12, 15.178], [-12.189, 2.456, 14.93], [-16.834, -0.197, 15.408], [-13.743, -0.202, 17.537], [-11.421, 1.153, 17.497], [-16.065, -1.582, 17.526], [-11.439, -1.569, 17.538], [-9.106, -0.219, 17.552], [-13.737, -2.926, 17.546], [-16.068, 1.15, 17.524], [-13.744, 2.487, 17.514], [-18.39, -0.228, 17.53], [-15.298, -0.217, 19.725], [-12.979, 1.138, 19.725], [-10.66, 2.492, 19.725], [-12.979, -1.571, 19.725], [-10.66, -0.217, 19.725], [-8.342, 1.138, 19.725], [-10.66, -2.925, 19.725], [-8.342, -1.571, 19.725], [-6.023, -0.217, 19.725], [-12.206, -0.217, 21.939], [-9.887, 1.138, 21.939], [-14.525, -1.571, 21.939], [-9.887, -1.571, 21.939], [-7.568, -0.217, 21.939], [-12.206, -2.925, 21.939], [-14.525, 1.138, 21.939], [-12.206, 2.492, 21.939], [-16.844, -0.217, 21.939]]}, "run_times": ["search of a film's placings with PET-MAD (96 atoms): 74 s on 16 vCPUs (AMD EPYC).", "r²SCAN+rVV10 relaxation of a slab, 5 runs (36 to 96 atoms): 37 to 393 s each on 16 vCPUs (AMD EPYC)."]}